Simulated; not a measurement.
{"formula": "CaSbS2F", "space_group": "P4/nmm", "property": "Bader charges", "method": {"name": "r²SCAN+rVV10, with Bader's analysis of the density", "program": "our DFT code", "known_error": "In our tests on over 100 crystals, our DFT code's and VASP's mean charges of an element differed by 0.01 e in the median, and by about 0.3 e at most, in perchlorates, where our DFT code's match a calculation with all the electrons."}, "notes": ["Sites are numbered by element in the order of the structure's list, and are given only where an element's atoms differ by 0.05 e or more.", "A Bader charge is not an oxidation state: in a salt it's usually smaller, and in an alloy it also counts how the atoms share the space.", "Our own script averages the atoms' charges, and gives any maximum of the density on a bond between two like atoms of a non-metal or metalloid to those atoms.", "The values leave out spin–orbit coupling."], "caution": "The crystal's structure or ground state is in some doubt; see the notes after the results.", "values": {"mean_charges_e": {"Ca": 1.63, "Sb": 1.26, "S": -1.02, "F": -0.85}, "charges_of_unlike_sites_e": {"S1": -0.91, "S2": -1.13}, "mean_basin_volumes_Å3": {"Ca": 12.3, "Sb": 21.0, "S": 27.6, "F": 12.5}}, "structure": {"origin_choice": 2, "cell": {"a": 3.861, "c": 13.556}, "sites": [["Ca", "2c", 0.25, 0.25, 0.0981], ["Sb", "2c", 0.25, 0.25, 0.6381], ["S", "2c", 0.25, 0.25, 0.3815], ["S", "2c", 0.25, 0.25, 0.8147], ["F", "2a", 0.75, 0.25, 0]], "relaxed_in": "r²SCAN+rVV10", "starting_structure": "a calculated one, made by putting other elements into a structure from the Materials Project or the Crystallography Open Database and relaxing it with the learned potential PET-OMat"}, "ground_state": {"method": "r²SCAN+rVV10", "program": "our DFT code", "energy_above_hull_meV_per_atom": 4, "magnetic_order": "none"}, "notes_on_the_results": {"notes": ["The remaining notes are on the crystal's structure and ground state.", "In r²SCAN+rVV10, a gap as narrow as this crystal's is often half the real one, or less."]}, "run_times": {"this_property": ["Our DFT code, r²SCAN+rVV10 single point with Bader charges (10 atoms, 196 k-points): 12 s on 4 vCPUs (AMD EPYC)."]}}